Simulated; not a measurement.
{"formula": "CuAu2InTe4", "space_group": "I-42m", "property": "plasma frequency and Fermi velocity", "method": {"name": "r²SCAN+rVV10", "program": "The DFT code and BoltzTraP2 26.3.1", "known_error": "In our tests on 28 metals, its plasma frequencies missed the measured ones by 13% in the median and were mostly too high, most of all in the magnets Fe and FeSn, at 1.7 and 2.6 times the measured."}, "notes": ["BoltzTraP2 interpolated the bands from 89 irreducible k-points. The sums over the Fermi surface are at 300 K, without spin–orbit coupling. The plasma frequency is Drude's, unscreened. All electrons are taken to have one mean free path λ, which isn't calculated. Correlations that make electrons heavier are left out."], "values": {"plasma_frequency_eV": 3.54, "rms_fermi_velocity_1e5_m_per_s": 5.02, "resistivity_times_mean_free_path_1e-16_ohm_m2": 21.5, "lowest_plasma_frequency_eV": 3.35, "highest_plasma_frequency_eV": 3.64, "resistivity_times_mean_free_path_along_best_axis_1e-16_ohm_m2": 20.1, "resistivity_times_mean_free_path_along_worst_axis_1e-16_ohm_m2": 24.9}, "structure": {"cell": {"a": 6.075, "c": 12.792}, "sites": [["Cu", "2a", 0, 0, 0], ["Au", "4d", 0, 0.5, 0.25], ["In", "2b", 0, 0, 0.5], ["Te", "8i", 0.23, 0.23, 0.1236]], "relaxed_in": "r²SCAN+rVV10", "starting_structure": "a calculated one from the Alexandria database"}, "ground_state": {"method": "r²SCAN+rVV10", "program": "dft", "energy_above_hull_meV_per_atom": 83, "magnetic_order": "none"}, "notes_on_the_results": {"notes": ["The plasma frequency is 3.64 eV in the ab plane and 3.35 along c, with a root mean square of 3.54. On their own k-mesh, these sums have 0.56 states per eV and atom at the Fermi level.", "The resistivity times λ is 20.1 × 10⁻¹⁶ Ω m² in the ab plane and 24.9 along c, with a harmonic mean of 21.5."]}, "run_times": {"this_property": ["r²SCAN+rVV10 single point with band energies (8 atoms, 200 k-points, bands at 46 k-points): 26 s on 4 vCPUs (AMD EPYC).", "r²SCAN+rVV10 single point with band energies, 2 runs (8 atoms, 200 k-points): 17 s (bands at 89 k-points) and 25 s (bands at 320 k-points) on 16 vCPUs (AMD EPYC).", "BoltzTraP2, band interpolation and Boltzmann transport, 2 runs (8 atoms, 3 bands): 3 s (46 irreducible k-points) and 4 s (89 irreducible k-points) on 4 vCPUs (AMD EPYC).", "Together these used 13 vCPU-minutes."]}}